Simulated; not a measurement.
{"formula": "Fe2O(BO3)", "space_group": "Pc", "property": "relaxed structure and formation energy", "method": {"name": "r²SCAN+U (U = 2.5 eV on Fe)", "program": "dft", "known_error": "On oxides and halides with a U in our tests, it missed measured formation enthalpies by 0.03 eV per atom and volumes by 1% on average. Its competing phases and elements may have used any of our builds. Put on one zero, their energies agreed within 0.13 meV per atom in nine of ten, but about one magnetic run in fifty ended in another state."}, "notes": ["A learned potential took the relaxation's first steps, and DFT finished it. No distortion of lower symmetry was looked for, except any that an order of spins or orbitals brings, so the crystal may be unstable against one.", "The hull is built from a list of measured and predicted phases of these elements, in the same method. Most of those were relaxed by a learned potential and then loosely by DFT, which in a few left the potential's cell as it was.", "The energies of the metals with a U, and of O₂, F₂ and Cl₂, each have a shift that is fitted to measured formation enthalpies.", "A label such as Fe1 counts that element's sites, in the structure's order.", "The formation energy is relative to Fe's fitted energy, α-rhombohedral B and O₂'s fitted energy.", "In our tests on oxides, the gap in r²SCAN with a U missed measured ones by 0.5 eV on average, and was about as often too wide as too narrow.", "r²SCAN+U can choose the wrong magnetic order, or give one to a crystal that really has none."], "caution": "Some of these results are doubtful; see the notes after them.", "values": {"formation_energy_eV_per_atom": -2.016, "energy_above_hull_meV_per_atom": 0, "band_gap_eV": 1.15, "gap_is_direct": true, "least_direct_gap_eV": 1.15, "density_g_per_cm3": 4.46, "volume_Å3_per_atom": 9.92, "magnetic_order": "ferrimagnetic", "kind_of_order_is_decided_in_this_method": true, "net_moment_μB_per_formula_unit": 0.0, "dimensions_of_bonding": 3, "is_polar": true, "nearest_neighbours_Å": {"B–O": 1.36, "Fe–O": 1.9}, "neighbours": {"Fe1, Fe5, Fe7 and Fe8": "6 O at 1.90 to 2.16 Å [FeO₆ octahedron, uneven bonds, angles 77 to 100°]", "Fe2, Fe3, Fe4 and Fe6": "6 O at 1.96 to 2.32 Å [FeO₆ octahedron, uneven bonds, angles 78 to 107°]", "B1, B2, B3 and B4": "3 O at 1.36 to 1.39 Å", "O1, O4, O6, O8, O10, O11, O13 and O15": "1 B at 1.38 to 1.39 Å and 3 Fe at 2.08 to 2.32 Å", "O2, O7, O12 and O14": "1 B at 1.36 to 1.37 Å and 2 Fe at 1.96 to 2.12 Å", "O3, O5, O9 and O16": "4 Fe at 1.90 to 2.18 Å"}, "shortest_distances_of_other_pairs_Å": {"Fe–Fe": 2.95}, "lowest_mixture_of_other_formulas": [{"formula": "Fe3O2(BO3)", "space_group": "Pbam", "share_of_atoms": 0.643, "formation_energy_eV_per_atom": -1.913, "structure_is_from": "the Materials Project"}, {"formula": "FeBO3", "space_group": "R-3c", "share_of_atoms": 0.357, "formation_energy_eV_per_atom": -2.195, "structure_is_from": "the Materials Project"}], "energy_above_that_mixture_meV_per_atom": -3}, "measured": ["Measured on Fe2BO4 (P21/c): volume 9.83 Å³/atom (diffraction)."], "structure": {"cell": {"a": 6.367, "b": 9.382, "c": 9.298, "beta": 90.06}, "sites": [["Fe", "2a", 0, 0.0503, 0], ["Fe", "2a", 0.0035, 0.3192, 0.4789], ["Fe", "2a", 0.251, 0.1857, 0.7249], ["Fe", "2a", 0.253, 0.4445, 0.2031], ["Fe", "2a", 0.4988, 0.3143, 0.4864], ["Fe", "2a", 0.5009, 0.0593, 0.9992], ["Fe", "2a", 0.7492, 0.4462, 0.2043], ["Fe", "2a", 0.7513, 0.1809, 0.7162], ["B", "2a", 0.2458, 0.1269, 0.2662], ["B", "2a", 0.5178, 0.3721, 0.9384], ["B", "2a", 0.7569, 0.1282, 0.264], ["B", "2a", 0.9858, 0.373, 0.9369], ["O", "2a", 0.2349, 0.0023, 0.3471], ["O", "2a", 0.2334, 0.1202, 0.1198], ["O", "2a", 0.2663, 0.3683, 0.6104], ["O", "2a", 0.2685, 0.2575, 0.3334], ["O", "2a", 0.5154, 0.1303, 0.5881], ["O", "2a", 0.5179, 0.2424, 0.8678], ["O", "2a", 0.5175, 0.3754, 0.0846], ["O", "2a", 0.5205, 0.5003, 0.3624], ["O", "2a", 0.7382, 0.3678, 0.6189], ["O", "2a", 0.7379, 0.2581, 0.3327], ["O", "2a", 0.7652, 0.0016, 0.3421], ["O", "2a", 0.768, 0.1215, 0.1183], ["O", "2a", 0.9846, 0.4969, 0.8544], ["O", "2a", 0.985, 0.3841, 0.083], ["O", "2a", 0.9856, 0.2413, 0.8705], ["O", "2a", 0.9882, 0.133, 0.5877]], "relaxed_in": "r²SCAN+U (U = 2.5 eV on Fe)", "before_relaxation": {"source": "a calculated one from the Materials Project", "space_group": "Pc", "cell": {"a": 6.46, "b": 9.535, "c": 9.39, "beta": 90.28}, "sites": [["Fe", "2a", 0, 0.0532, 0], ["Fe", "2a", 0.0038, 0.3196, 0.4809], ["Fe", "2a", 0.2504, 0.1842, 0.7219], ["Fe", "2a", 0.2516, 0.4412, 0.2032], ["Fe", "2a", 0.4985, 0.3161, 0.4862], ["Fe", "2a", 0.5007, 0.0606, 0.9972], ["Fe", "2a", 0.7511, 0.4447, 0.2052], ["Fe", "2a", 0.7529, 0.1806, 0.7158], ["B", "2a", 0.245, 0.126, 0.268], ["B", "2a", 0.5175, 0.374, 0.9365], ["B", "2a", 0.7578, 0.1269, 0.2644], ["B", "2a", 0.9828, 0.3723, 0.9356], ["O", "2a", 0.2341, 0.0027, 0.3492], ["O", "2a", 0.2346, 0.1192, 0.1217], ["O", "2a", 0.2621, 0.3687, 0.6052], ["O", "2a", 0.2663, 0.2564, 0.3339], ["O", "2a", 0.5151, 0.1338, 0.5881], ["O", "2a", 0.5156, 0.2453, 0.8671], ["O", "2a", 0.5188, 0.3794, 0.0826], ["O", "2a", 0.5194, 0.4989, 0.3596], ["O", "2a", 0.7394, 0.3669, 0.6157], ["O", "2a", 0.7436, 0.2573, 0.3325], ["O", "2a", 0.7635, 0.0018, 0.343], ["O", "2a", 0.7667, 0.1206, 0.1191], ["O", "2a", 0.9807, 0.4931, 0.8512], ["O", "2a", 0.983, 0.3839, 0.0817], ["O", "2a", 0.9847, 0.24, 0.8715], ["O", "2a", 0.9876, 0.1283, 0.5923]]}}, "notes_on_the_results": {"notes": ["Through its 6 O, each Fe shares edges with 4 to 6 Fe, and corners with 3 Fe (Fe–O–Fe 114 to 128°) and 3 to 5 B. Through its 3 O, each B shares corners with 8 Fe.", "Another structure of this formula, one from the Materials Project in space group P2_1/c, lies 2 meV per atom below the crystal, which counts as a tie, and has nearly the same volume.", "Its opposed Fe moments are equal, as in an antiferromagnet, and it counts as ferrimagnetic only because no symmetry relates their sites.", "Occupations of the d shells' natural orbitals, out of 1 for each spin, with U = 2.5 eV on Fe: Fe1, majority 1.00 × 3, 0.99 × 2 and minority 0.27, 0.22, 0.11, 0.10, 0.07; Fe2, majority 1.00 × 3, 0.99 × 2 and minority 0.97, 0.14, 0.08, 0.04, 0.03; Fe3, majority 1.00 × 3, 0.99 × 2 and minority 0.96, 0.14, 0.08, 0.04, 0.03; Fe4, majority 1.00 × 3, 0.99, 0.98 and minority 0.96, 0.14, 0.07, 0.04 × 2. Other sites are left out.", "The electrons with a U may settle in several states, and this is the lowest that a search found in this cell.", "The band gap is direct, at the zone-boundary point k = (0.5, 0, 0). Both edges of the gap belong to the spin of the positive moments. Here k is in the reciprocal axes of the conventional cell."]}, "run_times": {"relaxation_and_ground_state": ["The learned potential PET-OMat, first guess at the structure, which DFT may not use (56 atoms): 23 s on 4 vCPUs (AMD EPYC).", "r²SCAN+U single point, 63 runs: from 23 s (56 atoms, 12 k-points, spin-polarised, light settings) to 3.4 min (112 atoms, 12 k-points, spin-polarised, light settings) on 16 vCPUs (Intel Xeon), summing to 94 min.", "r²SCAN+U search for the lowest filling of the orbitals, with its SCF unconverged (56 atoms, 6 k-points, spin-polarised, light settings): 23 min on 4 vCPUs (Intel Xeon).", "r²SCAN+U relaxation, 6 runs (spin-polarised): from 2.6 min (56 atoms, 16 k-points, 10 steps) to 18 min (56 atoms, 45 k-points, 10 steps) on 16 vCPUs (Intel Xeon), summing to 52 min.", "r²SCAN+U search for the lowest filling of the orbitals (56 atoms, 6 k-points, spin-polarised, light settings): 3.6 min on 4 vCPUs (Intel Xeon).", "r²SCAN+U single point with band energies, 3 runs (56 atoms, 64 k-points, spin-polarised): from 87 s (bands at 10 k-points) to 5.1 min (bands at 56 k-points) on 16 vCPUs (Intel Xeon), summing to 9.6 min.", "Together these used 43 vCPU-hours."]}}